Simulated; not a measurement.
{"material": "amorphous Al₀.₅Ti₀.₅O₁.₅N₀.₁₇ on monolayer WSe₂", "family": "amorphous insulators on monolayer channels", "design": {"channel": "WSe2", "host": "Al", "guest": "Ti", "share": 0.5, "nitrogen": 0.1}, "what": "one periodic stack of amorphous Al₀.₅Ti₀.₅O₁.₅N₀.₁₇ and monolayer WSe₂, with two interfaces", "formula": "Al25Ti25W12H8N9O78Se24", "method": "A stack is periodic, with one perfect trigonal prismatic sheet of 12 formula units between the two faces of a film of the insulator. The film was melted and quenched alone by the learned potential PET-MAD, with every mass set to 25 u, and four hydrogens on each face, which extra anions balance (two H₂O in an oxide). Restraints kept it within 21 Å, the anions apart, and each hydrogen on an anion near its face. That potential, with D3's dispersion, laid the sheet on the film and set the stack's height. Then r²SCAN+rVV10 relaxed its atoms for up to about eight steps at Γ, and r²SCAN at one other k-point lined up the sheet and the film's middle by the potentials at their atoms. The insulator's edges are medians over 6 cells of the glass alone, which PET-MAD quenched and r²SCAN relaxed. They are from PBE0 with 1/ε∞ of exact exchange, in one snapshot of PET-MAD's zero-point and 300 K vibrations. The sheet is cut from the 2H crystal, as r²SCAN+rVV10 relaxes that. Its edges are the free sheet's in HSE06, each moved as spin–orbit coupling moves r²SCAN's. The code is our DFT code, but for the crystal, the spin–orbit shifts and the glass's ε∞, which are VASP's.", "check_against_measurements": {"summary": "This method failed its check, against 20 barriers for holes by photoemission on MoS₂ and WS₂ of one or more layers. A change of insulator was 1.31 eV off (root mean square), where 0.5 was allowed and predicting no change gives 1.28. The values were 1.0 eV off, and the worst, one each of TiO₂ and ZnO, 2.5 eV. Three changes of channel on silica were 0.95 eV off, against 0.57. Six conduction edges by internal photoemission were from 0.4 eV too low to 1.4 eV too high. These figures are from before hydrogen was tethered to the anions in the melt. The channel's gap, which the barrier for electrons subtracts, is unchecked, as are the density, the permittivity and the bonds.", "properties": {}}, "caveats": ["The barriers rest on the dipoles of the film's faces, which the potential and the assumed amount of hydrogen set, and the standard errors leave that out. The potential feels no long-range field, and nothing keeps a film unpolarised. So a stack's barriers are for the film's middle, between faces whose own can differ by 2 eV. An insulator that is grown on a sheet may meet it quite differently, and its screening of the sheet's gap isn't included.", "A stack has a gap if r²SCAN gives it over 0.3 eV at its one k-point. The others are averaged in, and the mean is unsound if they are the majority.", "By our own rule, a cell is partly crystallised if its cations' strongest Bragg peak is over half a perfect crystal's. Glassy ones have 0.15 to 0.4 of it, and some lie between.", "The hybrid's gaps of these glasses can miss those of real films by about 2 eV either way. Silica's is 9.9 eV against a measured 8.9 (Afanas'ev and Stesmans, 2000).", "The quick quench leaves defects in some films, such as molecules of water, or silicon with under four anions."], "this_stack": {"electron_barrier_ev": 0.139, "hole_barrier_ev": 2.967, "r2scan_gap_at_one_k_point_ev": 1.072}, "mean_of_all_stacks": {"electron_barrier_ev": 0.276, "hole_barrier_ev": 2.832, "percent_with_a_gap": 100.0}, "partly_crystallised": false, "strongest_bragg_peak_of_the_cations": 0.247, "closest_pair_across_without_hydrogen": {"atoms": "Se–O", "angstrom": 3.18}, "hydrogens_on_no_anion": 0, "oxygens_with_two_or_more_hydrogens": 1, "quench_ps": 13.8, "structure_from_learned_potential": {"lattice_angstrom": [[11.424, 0.0, 0.0], [-5.712, 9.894, 0.0], [0.0, 0.0, 26.441]], "sites_fractional": [["W", 0.1582, 0.673, 0.0578], ["Se", 0.8265, 0.3403, 0.9951], ["Se", 0.8255, 0.3406, 0.1207], ["W", 0.3255, 0.008, 0.0575], ["Se", 0.9925, 0.6737, 0.9947], ["Se", 0.9925, 0.6737, 0.1208], ["W", 0.1592, 0.1742, 0.058], ["Se", 0.8273, 0.8421, 0.9956], ["Se", 0.8258, 0.8405, 0.1205], ["W", 0.3249, 0.5066, 0.0582], ["Se", 0.9922, 0.1741, 0.9951], ["Se", 0.9923, 0.1737, 0.121], ["W", 0.4921, 0.8404, 0.0578], ["Se", 0.1591, 0.5066, 0.995], ["Se", 0.1592, 0.5078, 0.1213], ["W", 0.4916, 0.3401, 0.0576], ["Se", 0.1591, 0.0078, 0.9948], ["Se", 0.1595, 0.0074, 0.1208], ["W", 0.6595, 0.6736, 0.0577], ["Se", 0.3252, 0.341, 0.9953], ["Se", 0.3259, 0.3404, 0.121], ["W", 0.8256, 0.0079, 0.058], ["Se", 0.4919, 0.6733, 0.9953], ["Se", 0.4934, 0.6738, 0.1202], ["W", 0.6588, 0.174, 0.0578], ["Se", 0.3257, 0.8403, 0.9949], ["Se", 0.3246, 0.8411, 0.1199], ["W", 0.8264, 0.5073, 0.0577], ["Se", 0.4927, 0.1741, 0.9947], ["Se", 0.4918, 0.1739, 0.1204], ["W", 0.9934, 0.8405, 0.0579], ["Se", 0.659, 0.5064, 0.9948], ["Se", 0.659, 0.5069, 0.1204], ["W", 0.9929, 0.3409, 0.0582], ["Se", 0.6584, 0.0071, 0.9954], ["Se", 0.6582, 0.0069, 0.1207], ["O", 0.3347, 0.8447, 0.7738], ["O", 0.4596, 0.0979, 0.3532], ["Al", 0.8386, 0.8096, 0.58], ["Al", 0.9936, 0.4289, 0.7875], ["N", 0.6733, 0.5359, 0.6859], ["O", 0.5904, 0.8305, 0.8109], ["O", 0.8299, 0.1524, 0.5374], ["O", 0.4136, 0.2709, 0.6722], ["O", 0.0481, 0.3521, 0.4662], ["Al", 0.1917, 0.7371, 0.5263], ["O", 0.402, 0.6785, 0.7363], ["O", 0.8039, 0.3659, 0.4914], ["Ti", 0.6715, 0.7262, 0.4719], ["O", 0.3275, 0.4299, 0.8273], ["Ti", 0.4003, 0.0605, 0.4931], ["O", 0.4317, 0.3284, 0.7646], ["O", 0.3127, 0.1993, 0.5905], ["Al", 0.8579, 0.0441, 0.4269], ["O", 0.9318, 0.5425, 0.8036], ["O", 0.5232, 0.2207, 0.541], ["O", 0.1874, 0.5601, 0.6706], ["O", 0.639, 0.4331, 0.8447], ["O", 0.6933, 0.7995, 0.7023], ["O", 0.1108, 0.2284, 0.5422], ["O", 0.4423, 0.0545, 0.6264], ["Al", 0.5245, 0.7297, 0.5739], ["N", 0.6069, 0.5044, 0.4686], ["O", 0.5344, 0.1628, 0.2467], ["O", 0.3518, 0.5907, 0.5806], ["Ti", 0.0373, 0.7255, 0.4209], ["O", 0.9662, 0.354, 0.7243], ["Ti", 0.5463, 0.0562, 0.295], ["Al", 0.2363, 0.6892, 0.7298], ["O", 0.424, 0.8516, 0.4183], ["O", 0.2487, 0.2244, 0.4324], ["O", 0.6133, 0.9586, 0.2466], ["O", 0.9311, 0.3, 0.8321], ["O", 0.2108, 0.0437, 0.5075], ["O", 0.9406, 0.8098, 0.311], ["O", 0.0502, 0.5535, 0.411], ["O", 0.2171, 0.5893, 0.3067], ["N", 0.1727, 0.5484, 0.7806], ["Ti", 0.2975, 0.5079, 0.7657], ["Ti", 0.6484, 0.3848, 0.5079], ["Ti", 0.8742, 0.8275, 0.3698], ["O", 0.1713, 0.7894, 0.2549], ["Al", 0.9967, 0.7077, 0.7744], ["Al", 0.4163, 0.3621, 0.4436], ["Al", 0.1508, 0.046, 0.4433], ["O", 0.8072, 0.1695, 0.426], ["O", 0.0454, 0.6892, 0.4894], ["O", 0.7855, 0.0477, 0.6358], ["Ti", 0.2763, 0.203, 0.7247], ["O", 0.7616, 0.0158, 0.886], ["Ti", 0.7217, 0.8597, 0.8533], ["O", 0.8724, 0.6327, 0.3985], ["Ti", 0.9206, 0.1378, 0.5894], ["Ti", 0.6764, 0.5327, 0.4015], ["Al", 0.3012, 0.6863, 0.6263], ["Ti", 0.018, 0.4836, 0.4733], ["O", 0.6759, 0.3477, 0.7653], ["N", 0.8973, 0.7299, 0.634], ["O", 0.6493, 0.1148, 0.8016], ["Ti", 0.3441, 0.9122, 0.3778], ["Ti", 0.7612, 0.4986, 0.6298], ["O", 0.1172, 0.1276, 0.6797], ["Ti", 0.6402, 0.8999, 0.6622], ["Al", 0.3153, 0.9623, 0.6685], ["O", 0.9372, 0.5148, 0.6371], ["O", 0.5756, 0.0572, 0.4841], ["O", 0.3372, 0.8914, 0.5169], ["Al", 0.493, 0.8475, 0.7641], ["Ti", 0.157, 0.1056, 0.562], ["O", 0.8069, 0.7688, 0.5149], ["O", 0.679, 0.7755, 0.6006], ["Ti", 0.7728, 0.1629, 0.8529], ["Al", 0.7969, 0.2521, 0.3692], ["O", 0.6751, 0.2331, 0.8817], ["Al", 0.2824, 0.9664, 0.785], ["O", 0.4008, 0.7458, 0.2262], ["O", 0.2065, 0.342, 0.7289], ["O", 0.4819, 0.8154, 0.6196], ["O", 0.4898, 0.2422, 0.4531], ["O", 0.4021, 0.1032, 0.8231], ["Ti", 0.0576, 0.512, 0.3383], ["O", 0.6651, 0.7036, 0.8907], ["Al", 0.7609, 0.5033, 0.7976], ["O", 0.1571, 0.7881, 0.3623], ["Al", 0.0491, 0.7465, 0.2998], ["Ti", 0.7892, 0.7191, 0.7018], ["O", 0.8899, 0.9103, 0.8287], ["Ti", 0.0289, 0.2245, 0.708], ["O", 0.7084, 0.9146, 0.4566], ["Al", 0.0185, 0.4327, 0.6636], ["O", 0.868, 0.9784, 0.3685], ["N", 0.6931, 0.7004, 0.4], ["Ti", 0.4819, 0.2186, 0.6125], ["O", 0.0261, 0.8868, 0.417], ["O", 0.1967, 0.592, 0.5034], ["Ti", 0.0596, 0.7155, 0.6461], ["Al", 0.287, 0.7409, 0.2726], ["O", 0.821, 0.6637, 0.7689], ["N", 0.1883, 0.1334, 0.7893], ["Al", 0.5308, 0.2499, 0.3866], ["O", 0.9388, 0.0967, 0.7519], ["Ti", 0.5819, 0.2211, 0.8233], ["O", 0.3059, 0.0426, 0.7235], ["O", 0.0143, 0.0934, 0.4564], ["N", 0.6517, 0.3209, 0.6494], ["O", 0.1058, 0.8668, 0.7986], ["O", 0.6962, 0.4858, 0.5642], ["Al", 0.7513, 0.1853, 0.4873], ["Al", 0.5405, 0.886, 0.4683], ["Al", 0.3355, 0.2707, 0.8234], ["O", 0.3197, 0.4263, 0.4803], ["O", 0.3689, 0.2714, 0.8874], ["O", 0.7064, 0.3385, 0.3831], ["Al", 0.3368, 0.5677, 0.5131], ["N", 0.5072, 0.7247, 0.5033], ["O", 0.1694, 0.7045, 0.591], ["O", 0.2878, 0.7999, 0.6742], ["O", 0.403, 0.8791, 0.3129], ["O", 0.5756, 0.9513, 0.7122], ["Ti", 0.5774, 0.3601, 0.7078], ["Al", 0.0311, 0.9562, 0.6564], ["O", 0.9598, 0.5706, 0.3076], ["O", 0.4983, 0.3885, 0.38], ["O", 0.9671, 0.8841, 0.7173], ["O", 0.6993, 0.1239, 0.3258], ["Al", 0.1427, 0.2679, 0.4743], ["O", 0.0656, 0.6873, 0.7177], ["N", 0.9741, 0.9899, 0.5937], ["O", 0.0065, 0.2837, 0.6367], ["O", 0.1565, 0.915, 0.6393], ["O", 0.9584, 0.3343, 0.3443], ["Ti", 0.0137, 0.9898, 0.7798], ["O", 0.2931, 0.998, 0.4303], ["H", 0.6105, 0.2401, 0.2318], ["H", 0.5325, 0.8657, 0.2353], ["H", 0.6813, 0.9455, 0.2629], ["H", 0.374, 0.7444, 0.1917], ["H", 0.356, 0.1883, 0.9012], ["H", 0.6245, 0.4659, 0.8761], ["H", 0.7185, 0.707, 0.9195], ["H", 0.2964, 0.4445, 0.8592]]}, "structure_after_r2scan": {"lattice_angstrom": [[11.424, 0.0, 0.0], [-5.712, 9.894, 0.0], [0.0, 0.0, 26.441]], "sites_fractional": [["W", 0.1932, 0.7362, 0.0594], ["Se", 0.8597, 0.4018, 0.9959], ["Se", 0.8599, 0.4021, 0.1226], ["W", 0.3595, 0.0683, 0.0594], ["Se", 0.0267, 0.7354, 0.996], ["Se", 0.0265, 0.7357, 0.1227], ["W", 0.193, 0.2357, 0.0589], ["Se", 0.8603, 0.9025, 0.9955], ["Se", 0.8593, 0.9019, 0.1221], ["W", 0.3596, 0.5685, 0.0591], ["Se", 0.0259, 0.2353, 0.9956], ["Se", 0.0259, 0.2346, 0.1221], ["W", 0.5259, 0.9028, 0.0593], ["Se", 0.1927, 0.5689, 0.9962], ["Se", 0.1922, 0.5685, 0.1222], ["W", 0.5249, 0.4015, 0.059], ["Se", 0.1929, 0.0683, 0.996], ["Se", 0.1926, 0.0687, 0.1223], ["W", 0.6937, 0.7357, 0.0586], ["Se", 0.3592, 0.4028, 0.9956], ["Se", 0.359, 0.4018, 0.1224], ["W", 0.8592, 0.0685, 0.0589], ["Se", 0.5257, 0.7361, 0.996], ["Se", 0.5284, 0.7361, 0.1214], ["W", 0.6931, 0.2361, 0.0593], ["Se", 0.3595, 0.9022, 0.996], ["Se", 0.3596, 0.9024, 0.1229], ["W", 0.8609, 0.5686, 0.0593], ["Se", 0.5261, 0.235, 0.9961], ["Se", 0.5259, 0.2359, 0.1223], ["W", 0.026, 0.9016, 0.0591], ["Se", 0.6936, 0.5671, 0.9964], ["Se", 0.693, 0.5686, 0.1219], ["W", 0.0256, 0.4014, 0.0591], ["Se", 0.6922, 0.0697, 0.9963], ["Se", 0.6933, 0.0694, 0.1223], ["O", 0.3277, 0.8286, 0.773], ["O", 0.4505, 0.0815, 0.3537], ["Al", 0.8306, 0.7948, 0.5798], ["Al", 0.9858, 0.4149, 0.7876], ["N", 0.6661, 0.5198, 0.6851], ["O", 0.5854, 0.8193, 0.8097], ["O", 0.8237, 0.1387, 0.5365], ["O", 0.4083, 0.2572, 0.6729], ["O", 0.0397, 0.3374, 0.4641], ["Al", 0.1825, 0.7209, 0.5256], ["O", 0.3946, 0.6626, 0.7353], ["O", 0.7929, 0.3493, 0.4908], ["Ti", 0.6631, 0.7098, 0.4721], ["O", 0.3214, 0.4168, 0.8287], ["Ti", 0.3912, 0.0436, 0.4922], ["O", 0.4254, 0.3114, 0.7658], ["O", 0.3031, 0.1854, 0.5915], ["Al", 0.8494, 0.0288, 0.4266], ["O", 0.925, 0.5295, 0.8031], ["O", 0.51, 0.2026, 0.5402], ["O", 0.1788, 0.5454, 0.6699], ["O", 0.6332, 0.4205, 0.8451], ["O", 0.684, 0.7832, 0.7016], ["O", 0.1035, 0.2158, 0.5414], ["O", 0.4323, 0.0405, 0.6258], ["Al", 0.5158, 0.7141, 0.5736], ["N", 0.5987, 0.4907, 0.4677], ["O", 0.5121, 0.1446, 0.2477], ["O", 0.3429, 0.576, 0.5801], ["Ti", 0.0289, 0.7121, 0.42], ["O", 0.9591, 0.3413, 0.7243], ["Ti", 0.5347, 0.0397, 0.2929], ["Al", 0.2284, 0.6741, 0.7288], ["O", 0.4162, 0.8363, 0.4176], ["O", 0.2394, 0.2086, 0.4317], ["O", 0.5983, 0.9448, 0.2427], ["O", 0.9253, 0.2867, 0.8322], ["O", 0.2027, 0.0308, 0.5075], ["O", 0.9285, 0.7909, 0.3106], ["O", 0.043, 0.54, 0.4107], ["O", 0.2074, 0.574, 0.3082], ["N", 0.1659, 0.5349, 0.7802], ["Ti", 0.2922, 0.4953, 0.7671], ["Ti", 0.6364, 0.3667, 0.507], ["Ti", 0.8662, 0.814, 0.3691], ["O", 0.1587, 0.7689, 0.2545], ["Al", 0.9888, 0.6935, 0.7733], ["Al", 0.4067, 0.3467, 0.4425], ["Al", 0.1415, 0.0308, 0.4433], ["O", 0.7964, 0.1522, 0.4251], ["O", 0.0375, 0.6752, 0.4885], ["O", 0.7747, 0.0319, 0.6344], ["Ti", 0.2719, 0.1911, 0.7254], ["O", 0.7522, 0.0019, 0.8859], ["Ti", 0.7157, 0.8482, 0.853], ["O", 0.8631, 0.6174, 0.3985], ["Ti", 0.9113, 0.1234, 0.5895], ["Ti", 0.6672, 0.5196, 0.4006], ["Al", 0.2924, 0.6716, 0.6258], ["Ti", 0.0088, 0.4681, 0.4725], ["O", 0.6707, 0.3358, 0.7657], ["N", 0.8869, 0.7103, 0.6324], ["O", 0.6468, 0.1072, 0.8017], ["Ti", 0.3362, 0.8979, 0.3769], ["Ti", 0.7533, 0.4812, 0.6289], ["O", 0.1136, 0.1164, 0.6806], ["Ti", 0.6306, 0.8837, 0.6615], ["Al", 0.306, 0.9472, 0.6683], ["O", 0.9285, 0.4975, 0.6361], ["O", 0.5671, 0.0409, 0.4837], ["O", 0.3282, 0.8754, 0.5169], ["Al", 0.4857, 0.8315, 0.7631], ["Ti", 0.1484, 0.0933, 0.5618], ["O", 0.8, 0.753, 0.5144], ["O", 0.6705, 0.7598, 0.5999], ["Ti", 0.7663, 0.1512, 0.8539], ["Al", 0.7866, 0.2339, 0.368], ["O", 0.6684, 0.2207, 0.8825], ["Al", 0.2763, 0.9508, 0.7849], ["O", 0.3926, 0.7296, 0.228], ["O", 0.2026, 0.3306, 0.7299], ["O", 0.473, 0.8, 0.619], ["O", 0.4804, 0.2268, 0.4523], ["O", 0.3959, 0.0855, 0.8231], ["Ti", 0.0465, 0.4937, 0.3385], ["O", 0.6576, 0.692, 0.8893], ["Al", 0.7542, 0.4914, 0.7981], ["O", 0.1469, 0.775, 0.3618], ["Al", 0.038, 0.7283, 0.2993], ["Ti", 0.7816, 0.7043, 0.7002], ["O", 0.8852, 0.8987, 0.8284], ["Ti", 0.024, 0.2122, 0.7088], ["O", 0.7005, 0.8984, 0.4562], ["Al", 0.0104, 0.4174, 0.6635], ["O", 0.8602, 0.9647, 0.368], ["N", 0.6845, 0.6872, 0.3994], ["Ti", 0.4729, 0.2047, 0.6123], ["O", 0.0159, 0.873, 0.4166], ["O", 0.1873, 0.5758, 0.5028], ["Ti", 0.0498, 0.6993, 0.6453], ["Al", 0.2755, 0.7231, 0.2722], ["O", 0.8138, 0.6501, 0.7679], ["N", 0.1809, 0.121, 0.79], ["Al", 0.5233, 0.2356, 0.3858], ["O", 0.9313, 0.0824, 0.7511], ["Ti", 0.5748, 0.2085, 0.8245], ["O", 0.2963, 0.0268, 0.7236], ["O", 0.0051, 0.0785, 0.4564], ["N", 0.6452, 0.3032, 0.6497], ["O", 0.099, 0.8526, 0.7971], ["O", 0.6822, 0.4643, 0.5641], ["Al", 0.7428, 0.1699, 0.4866], ["Al", 0.533, 0.8705, 0.4673], ["Al", 0.3284, 0.2572, 0.8246], ["O", 0.3116, 0.4109, 0.4798], ["O", 0.3675, 0.2581, 0.8878], ["O", 0.6985, 0.3216, 0.3826], ["Al", 0.3272, 0.5512, 0.5127], ["N", 0.4984, 0.7088, 0.5027], ["O", 0.16, 0.6896, 0.5904], ["O", 0.2806, 0.7856, 0.6736], ["O", 0.3906, 0.8637, 0.312], ["O", 0.5673, 0.9371, 0.7114], ["Ti", 0.5734, 0.3443, 0.7079], ["Al", 0.0273, 0.9472, 0.657], ["O", 0.9479, 0.5524, 0.3085], ["O", 0.49, 0.3739, 0.3795], ["O", 0.9583, 0.8693, 0.7163], ["O", 0.6888, 0.1092, 0.3236], ["Al", 0.1342, 0.2532, 0.4731], ["O", 0.0576, 0.6723, 0.7167], ["N", 0.9662, 0.9763, 0.5944], ["O", 0.9988, 0.2684, 0.6368], ["O", 0.1466, 0.8988, 0.6395], ["O", 0.9496, 0.3154, 0.3445], ["Ti", 0.0076, 0.9755, 0.7795], ["O", 0.2811, 0.9794, 0.4306], ["H", 0.5753, 0.2234, 0.2291], ["H", 0.5196, 0.8478, 0.2325], ["H", 0.6751, 0.9402, 0.2553], ["H", 0.372, 0.6685, 0.2002], ["H", 0.3517, 0.1742, 0.9021], ["H", 0.6191, 0.4497, 0.8775], ["H", 0.7009, 0.6857, 0.9197], ["H", 0.3079, 0.4397, 0.8624]]}, "definitions": "The barrier for holes is the channel's valence edge less the insulator's, and that for electrons is the insulator's conduction edge less the channel's. By our own rule, the glass's valence edge passes over one filled level for every 20 anions, which in oxides usually puts it 0.2 to 0.7 eV under the highest, and with nitrogen can put it further. Its conduction edge passes over up to as many empty levels that are spread over fewer than ten atoms.", "run_times": ["r²SCAN and HSE06 on the channel in our DFT code, 2 runs (3 to 12 atoms): 24 to 45 s each on 16 vCPUs (AMD EPYC, Intel Xeon).", "melt, quench and vibrations of the glass with PET-MAD, 6 runs (112 atoms): 2,227 to 2,305 s each on 4 vCPUs (AMD EPYC).", "r²SCAN relaxation of the glass in our DFT code, 6 runs (112 atoms): 220 to 938 s each on 16 vCPUs (AMD EPYC).", "levels of the glass in our DFT code, once with HSE06 and twice with dielectric-dependent PBE0, 6 runs (112 atoms): 280 to 652 s each on 16 vCPUs (AMD EPYC).", "melt and quench of the film with PET-MAD, 16 runs (145 atoms): 2,297 to 2,906 s each on 4 vCPUs (AMD EPYC, Intel Xeon).", "relaxation of the sheet on the film with PET-MAD and D3, 16 runs (181 atoms): 449 to 1,106 s each on 4 vCPUs (AMD EPYC, Intel Xeon).", "r²SCAN+rVV10 relaxation of the stack in our DFT code, 16 runs (181 atoms): 94 to 203 s each on 16 vCPUs (AMD EPYC, Intel Xeon)."]}